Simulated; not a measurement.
{"series": "Permittivity and gap: perovskite SrMO₃ with 2 Ta for M and 1 Sr vacancy in 8 formula units, in the lowest arrangement found, stress-free", "what_changes": "M", "about": "These values are gathered from the members' own records, and the series may have further members that aren't given here. A pair of members is compared in the methods that have both. The methods disagree on it if two put it in opposite orders, each by more than any stated margin, and it's otherwise too close to tell if one is within that margin. Signs are counted likewise. A percentage is null where the mean size is within the margin. Agreement between methods doesn't show that they're right.", "quantities": [{"quantity": "1000 over the mean static permittivity", "methods_and_checks": [{"for": ["Hf", "Zr"], "about": "DFT in VASP at 0 K, in small ordered cells, from structures that the learned potential PET-MAD proposed. Each functional has its own relaxations. A ferroelectric cell's permittivity is that of one frozen domain. So a dopant or strain that makes it more polar can lower it here, and yet raise it at room temperature, by bringing the Curie point nearer. No such permittivity has a check against measurements. Of the checks against measurements that bear on such cells, r²SCAN+rVV10 passed 2 and missed 1, as the members' records say. It missed the check of changes with doping and alloying. A doped cell is one arrangement in one shape of cell, either of which can decide the sign of a change."}, {"for": ["Ti"], "about": "DFT in VASP at 0 K, in small ordered cells, from structures that the learned potential PET-MAD proposed. Each functional has its own relaxations. A ferroelectric cell's permittivity is that of one frozen domain. So a dopant or strain that makes it more polar can lower it here, and yet raise it at room temperature, by bringing the Curie point nearer. No such permittivity has a check against measurements. Of the checks against measurements that bear on such cells, r²SCAN+rVV10 passed 2 and missed 3, as the members' records say. It missed the check of changes with doping and alloying. A doped cell is one arrangement in one shape of cell, either of which can decide the sign of a change. Undoped SrTiO₃ is slightly ferroelectric here in r²SCAN+rVV10 and PBEsol, but not in the LDA, so a change that undoes this can raise its permittivity. The real crystal isn't polar even when cold, because of its ions' quantum motion, which is left out here."}], "members": [{"member": "Hf", "note": "By formal charges, its ions' shifts give a polarisation in µC/cm² of 2.8 in r²SCAN+rVV10, 3.4 in PBEsol and 3.9 in the LDA. Its own record lists a doubt.", "r²SCAN+rVV10": 29.3, "PBEsol": 26.7, "LDA": 29.6}, {"member": "Ti", "note": "Its own record lists a doubt.", "r²SCAN+rVV10": 4.8, "LDA": 7.4}, {"member": "Zr", "note": "By formal charges, its ions' shifts give a polarisation in µC/cm² of 3.7 in r²SCAN+rVV10, 4.3 in PBEsol and 4.6 in the LDA. Its own record lists a doubt.", "r²SCAN+rVV10": 24.0, "PBEsol": 21.8, "LDA": 25.8}]}, {"quantity": "the permittivity between fields of ±1 MV/cm along the most polarisable axis", "methods_and_checks": [{"for": ["Hf", "Zr"], "about": "DFT in VASP at 0 K, in small ordered cells, from structures that the learned potential PET-MAD proposed. Each functional has its own relaxations. For such cells it has no check against measurements. A doped cell is one arrangement in one shape of cell, either of which can decide the sign of a change."}, {"for": ["Ti"], "about": "DFT in VASP at 0 K, in small ordered cells, from structures that the learned potential PET-MAD proposed. Each functional has its own relaxations. Of the checks against measurements that bear on such cells, r²SCAN+rVV10 passed none and missed 1, as the members' records say. A doped cell is one arrangement in one shape of cell, either of which can decide the sign of a change."}], "members": [{"member": "Hf", "note": "Its own record lists a doubt.", "r²SCAN+rVV10": 35.2, "PBEsol": 38.7, "LDA": 35.0}, {"member": "Ti", "note": "Its own record lists a doubt.", "r²SCAN+rVV10": 158.0, "LDA": 137.0}, {"member": "Zr", "note": "Its own record lists a doubt.", "r²SCAN+rVV10": 42.4, "PBEsol": 47.0, "LDA": 39.8}]}, {"quantity": "the gap, in eV", "methods_and_checks": ["DFT in VASP at 0 K, in small ordered cells, from structures that the learned potential PET-MAD proposed. Each functional has its own relaxations, but for the hybrids and any G₀W₀, which are on the r²SCAN+rVV10 structures. Of the checks against measurements that bear on such cells, HSE06 passed 1 and missed none, as the members' records say. A doped cell is one arrangement in one shape of cell, either of which can decide the sign of a change."], "members": [{"member": "Hf", "note": "Its own record lists a doubt.", "r²SCAN+rVV10": 4.14, "PBEsol": 3.61, "LDA": 3.61, "HSE06": 5.19, "dielectric-dependent hybrid": 5.68}, {"member": "Ti", "note": "Its own record lists a doubt.", "r²SCAN+rVV10": 2.37, "PBEsol": 1.98, "LDA": 1.97, "HSE06": 3.49, "dielectric-dependent hybrid": 3.5}, {"member": "Zr", "note": "Its own record lists a doubt.", "r²SCAN+rVV10": 3.91, "PBEsol": 3.37, "LDA": 3.4, "HSE06": 4.95, "dielectric-dependent hybrid": 5.34}], "agreement": {"margin": 0.02, "all methods": {"on_each_member's_sign": {"agree": 3, "disagree": 0}, "on_each_pair's_order": {"agree": 3, "disagree": 0}}, "PBEsol against r²SCAN+rVV10": {"on_each_member's_sign": {"agree": 3, "disagree": 0}, "on_each_pair's_order": {"agree": 3, "disagree": 0}, "mean_difference": -0.487, "mean_absolute_difference_as_percent_of_the_mean_size": 14.0, "mean_absolute_difference_in_changes_between_members_as_percent_of_their_mean_size": 8.5}, "LDA against r²SCAN+rVV10": {"on_each_member's_sign": {"agree": 3, "disagree": 0}, "on_each_pair's_order": {"agree": 3, "disagree": 0}, "mean_difference": -0.48, "mean_absolute_difference_as_percent_of_the_mean_size": 13.8, "mean_absolute_difference_in_changes_between_members_as_percent_of_their_mean_size": 7.3}, "HSE06 against r²SCAN+rVV10": {"on_each_member's_sign": {"agree": 3, "disagree": 0}, "on_each_pair's_order": {"agree": 3, "disagree": 0}, "mean_difference": 1.07, "mean_absolute_difference_as_percent_of_the_mean_size": 30.8, "mean_absolute_difference_in_changes_between_members_as_percent_of_their_mean_size": 4.5}, "dielectric-dependent hybrid against r²SCAN+rVV10": {"on_each_member's_sign": {"agree": 3, "disagree": 0}, "on_each_pair's_order": {"agree": 3, "disagree": 0}, "mean_difference": 1.37, "mean_absolute_difference_as_percent_of_the_mean_size": 39.3, "mean_absolute_difference_in_changes_between_members_as_percent_of_their_mean_size": 23.2}}}]}